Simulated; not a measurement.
{"formula": "CH2CoO3", "space_group": "R-3", "property": "band gap and magnetic moments under pressure", "method": {"name": "r²SCAN+U+rVV10 (U = 2.3 eV on Co), from cells of slightly less and more volume with the shape and atoms relaxed, at 0 K", "program": "dft", "known_error": "In our tests of r²SCAN on nine mostly stiff crystals without moments, the gap's dE/d ln V was on average 1.0 eV from the measured one and its dE/dP 7 meV per GPa, though a soft crystal's error per GPa can be many times that, and those tests say nothing of a magnet's slopes."}, "notes": ["The remaining notes are on the crystal's structure and ground state.", "In our tests on oxides, the gap in r²SCAN with a U missed measured ones by 0.5 eV on average, and was about as often too wide as too narrow.", "r²SCAN+U+rVV10 can choose the wrong magnetic order, or give one to a crystal that really has none."], "caution": "The crystal's structure or ground state is in some doubt; see the notes after the results.", "values": {"gap_slope_with_pressure_meV_per_GPa": -111, "gap_slope_with_log_volume_eV": 2.57, "least_direct_gap_slope_with_log_volume_eV": 2.58, "log_moment_slope_with_log_volume": 0.03, "hydrostatic_bulk_modulus_GPa": 23.1}, "structure": {"cell": {"a": 11.57, "c": 11.535}, "sites": [["Co", "18f", 0.0579, 0.2121, 0.4127], ["H", "18f", 0.0763, 0.8775, 0.8359], ["H", "18f", 0.0643, 0.2518, 0.6401], ["C", "18f", 0.0045, 0.2276, 0.1589], ["O", "18f", 0.0007, 0.298, 0.0787], ["O", "18f", 0.0484, 0.1761, 0.5924], ["O", "18f", 0.0673, 0.4946, 0.903]], "relaxed_in": "r²SCAN+U+rVV10 (U = 2.3 eV on Co)", "starting_structure": "a measured one from the Crystallography Open Database"}, "ground_state": {"method": "r²SCAN+U+rVV10", "program": "dft", "energy_above_hull_meV_per_atom": 87, "band_gap_eV": 3.39, "magnetic_order": "ferrimagnetic", "kind_of_order_is_decided_in_this_method": false}, "notes_on_the_results": {"notes": ["With 2% less and more volume (steps of 0.02 in ln V), and the shape and atoms relaxed, in the same magnetic order, the pressure changes by +0.48 and −0.44 GPa, which is a bulk modulus of 23.1 GPa. Each 1% of volume changes a by 0.39% and c by 0.22%.", "The r²SCAN+U+rVV10 gap changes by −53 meV when squeezed and by +49 meV when stretched, so dE/d ln V is 2.57 eV and dE/dP is −111.2 meV per GPa.", "The gap stays direct, so the least direct gap has nearly the same slope.", "The integral of the spin density's size, which is 0.42 μB per atom, changes by −0.05% when squeezed and by +0.05% when stretched, so d ln m/d ln V is 0.03. The net moment doesn't change.", "The remaining notes are on the crystal's structure and ground state.", "The lowest calculated mixture of competing phases rests on the fitted energy of Co, with which that metal's compounds are usually off by 0.1 eV for each of its atoms, and seldom by over 0.3. Alloys and other metal-rich compounds of Co are left out in r²SCAN+U+rVV10, and one of them might lower the mixture.", "The magnetic order is undecided, since the lowest states are too close to rank with confidence."]}, "run_times": {"this_property": ["r²SCAN+U+rVV10 relaxation in a fixed cell, 9 runs (42 atoms, 100 k-points, spin-polarised): from 95 s (2 steps) to 4.3 min (6 steps) on 16 vCPUs (AMD EPYC), summing to 27 min.", "r²SCAN+U+rVV10 single point with band energies, 3 runs (42 atoms, 100 k-points, bands at 50 k-points, spin-polarised): 80 s to 1.7 min each on 16 vCPUs (AMD EPYC), summing to 4.4 min.", "Together these used 8.4 vCPU-hours."]}}